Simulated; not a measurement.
{"formula": "Pb2P2O7", "space_group": "P-1", "property": "refractive index and optical absorption", "method": {"name": "r²SCAN by independent particles, moved to HSE06's gap, without excitons, local fields, phonons or spin–orbit coupling", "program": "dft", "known_error": "In our tests on 54 crystals with direct gaps over 1.2 eV, it missed the refractive index measured below the gap by 3% on average, while Abbe numbers were about a quarter too high, and absorption near the edge was often only half the measured."}, "notes": ["If p, d or f levels of Pb form a band edge, spin–orbit coupling mixes them, which can brighten a weak or forbidden transition, though not one that parity forbids, and can shrink the spread between polarisations.", "The onsets share the error of HSE06's gap. In our tests on 56 compounds of Tl, Pb or Bi, HSE06 without spin–orbit coupling missed the measured gap by 0.5 eV on average, and was usually too wide.", "Coordinates of k are in the reciprocal axes of the conventional cell.", "The remaining notes are on the crystal's structure and ground state.", "The gap in r²SCAN is typically 20 to 30% too narrow, by our tests.", "With spin–orbit coupling a gap in r²SCAN is usually too narrow, so it needn't be nearer the real one than the gap without."], "caution": "Some of these results are doubtful; see the notes after them.", "structure": {"cell": {"a": 6.973, "b": 6.999, "c": 12.829, "alpha": 83.16, "beta": 89.39, "gamma": 89.67}, "sites": [["Pb", "2i", 0.091, 0.31, 0.1453], ["Pb", "2i", 0.2467, 0.702, 0.3504], ["Pb", "2i", 0.3252, 0.2885, 0.8589], ["Pb", "2i", 0.3496, 0.8757, 0.6328], ["P", "2i", 0.1677, 0.8013, 0.0855], ["P", "2i", 0.1844, 0.1987, 0.4102], ["P", "2i", 0.2321, 0.3956, 0.5984], ["P", "2i", 0.4208, 0.7912, 0.8997], ["O", "2i", 0.008, 0.6819, 0.0434], ["O", "2i", 0.0102, 0.1336, 0.3558], ["O", "2i", 0.0879, 0.9663, 0.1379], ["O", "2i", 0.089, 0.4199, 0.6858], ["O", "2i", 0.1097, 0.2871, 0.5149], ["O", "2i", 0.2937, 0.8935, 0.9852], ["O", "2i", 0.2914, 0.6443, 0.8566], ["O", "2i", 0.2999, 0.3544, 0.3437], ["O", "2i", 0.3039, 0.6685, 0.154], ["O", "2i", 0.3013, 0.5835, 0.5387], ["O", "2i", 0.3173, 0.0297, 0.4489], ["O", "2i", 0.3947, 0.2599, 0.6383], ["O", "2i", 0.4039, 0.2989, 0.0433], ["O", "2i", 0.4703, 0.9571, 0.8175]], "relaxed_in": "r²SCAN", "starting_structure": "a measured one from the Crystallography Open Database"}, "values": {"refractive_index_at_long_wavelengths": 1.88, "electronic_permittivity": 3.55, "refractive_index_at_589_nm": 1.92, "refractive_index_at_589_nm_by_polarisation": {"at 45° from c": 1.91, "at 20° from b": 1.91, "at 44° from a": 1.93}, "birefringence_at_long_wavelengths": 0.022, "birefringence_at_589_nm": 0.024, "abbe_number": 38, "onset_of_direct_absorption_at_1_per_μm_eV": 5.41, "onset_above_band_gap_eV": 0.32, "onset_of_direct_absorption_at_10_per_μm_eV": 5.9, "direct_absorption_at_589_nm_per_μm": 0, "efficiency_of_an_ideal_solar_cell_0.5_μm_thick_by_direct_absorption_percent": 0.0}, "ground_state": {"method": "r²SCAN", "program": "dft", "energy_above_hull_meV_per_atom": 0, "magnetic_order": "none"}, "notes_on_the_results": {"notes": ["Every transition is moved up by 0.82 eV, which makes the least direct gap 5.23 eV, as in HSE06. The band gap in HSE06 is 5.09 eV, and without phonons nothing is absorbed between the two.", "The transition across r²SCAN's least direct gap, at a point near k = (0.44, 0.47, 0.56), is weak: its Kane energy 2|p|²/m is 0.05 eV, as a mean over polarisations. The first transition at that point whose mean Kane energy is 1 eV or more lies 0.53 eV higher.", "Some polarisation reaches 1 per μm at 5.34 eV, and at 5.50 eV all of them do, a spread of 0.16 eV. The first polarisation lies at 11° from a and the last at 37° from c, 78° apart.", "Up to 12 eV, the mean ε₂, smoothed by 0.1 eV, has a peak of 5.2 at 8.5 eV.", "Spin–orbit coupling, which is left out, narrows the least direct gap by 0.37 eV, and may move the onsets by as much.", "The remaining notes are on the crystal's structure and ground state.", "The ground state's band edges weren't searched for again with spin–orbit coupling, so its gap with that may be too wide."]}, "run_times": {"this_property": ["HSE06 single point with band energies (44 atoms, 12 k-points, bands at 8 k-points): 40 s on 32 vCPUs (AMD EPYC).", "r²SCAN single point with independent-particle optics (44 atoms, 32 k-points, 292 bands, k·p interpolation between the k-points): 63 s on 16 vCPUs (AMD EPYC).", "r²SCAN single point with independent-particle optics (44 atoms, 32 k-points, 1 k-point for the optics, 76 empty bands): 27 s on 16 vCPUs (AMD EPYC).", "Together these used 45 vCPU-minutes."]}}